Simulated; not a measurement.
{"series": "Quadrupole couplings: pairs of H in oxygen vacancies in amorphous InGaZnO₄", "what_changes": "the site", "about": "These values are gathered from the members' own records, and the series may have further members that aren't given here. A pair of members is compared in the methods that have both. The methods disagree on it if two put it in opposite orders, each by more than any stated margin, and it's otherwise too close to tell if one is within that margin. Signs are counted likewise. A percentage is null where the mean size is within the margin. Agreement between methods doesn't show that they're right.", "quantities": [{"quantity": "the size of ⁷¹Ga's C_Q at the nearest metal to an H on metal at charge 0, in MHz", "methods_and_checks": ["Plane-wave PAW DFT in VASP 6.6.1, with the potentials In_d, Ga_d_GW, Zn, O and H, at 450 eV, in a periodic amorphous cell of about 72 metal atoms, made self-consistent at the one k-point (¼, ¼, ¼). Each run begins with a rough one in PBEsol, which in a charged cell gives a BRMIX warning, as it starts from neutral atoms. Every run is a single point at a structure that r²SCAN relaxed in our DFT code, in a cell that a learned potential had quenched. A defect's structure is a minimum from a search about one site. It needn't be the lowest there, nor its charge the stable one. The cell has one defect for about 100 O, and a uniform background cancels any charge. Its O are matched to the perfect film's by the least movement, which also names any vacant site, and a distance from the defect is from the nearest of that site and its H. r²SCAN and LAK are meta-GGAs, and HSE06 is a screened hybrid. A quadrupole coupling, as NMR sees it, is C_Q = eQV_zz/h, where V_zz is the largest principal value in size of the electric field gradient at the nucleus, with the atoms at rest and no spin. η is that tensor's asymmetry, from 0 to 1, and near 1 the sign of C_Q means little. Q is 2.85783 for ²H, −25.58 for ¹⁷O, 772 for ¹¹⁵In, 107 for ⁷¹Ga and 122 for ⁶⁷Zn, in mb (Pyykkö, Mol. Phys. 116, 1328, 2018), the last good to 8%. The cores are frozen, so their polarisation is left out. The atoms described are any H, any hydroxyl's O, the nearest metal to any H on metal and, where electrons are trapped, the nearby metal or pair of metals whose spheres gain most s electrons in r²SCAN. Beside an H, those must also match the metals that hold the electrons in our DFT code. If that leaves no O or no metal, the most changed one is added, which is that within 4 Å whose 1s level the defect moves most, up or down. In, Ga and Zn count as bonded to O within 2.65, 2.35 and 2.5 Å, and to H within 2.45, 2.2 and 2.25, and H to O within 1.3. Against PySCF's r²SCAN with all electrons in 11 small molecules, the gradients at In, Ga and Zn were on average 10 to 12% too small with the usual potentials, and 2 to 4% with semicore ones, which free the next s and p shells. With either they were about 4% too small at O, and 3% too large at H. In four cells of amorphous InGaZnO₄, semicore potentials raised In's by 10%, Ga's by 9% and Zn's by 4%. No value here is corrected for that. In five defects' cells with the usual potentials, a cutoff of 600 eV or four k-points moved an element's in r²SCAN by under 1% on average. No larger cell was tried, and no second code has repeated a film. Against seven measured couplings of Zn, Ga and O in crystalline oxides and hydroxides, r²SCAN's median miss was 20%, which misses our bar of 15%, LAK's 20% and HSE06's 18%. r²SCAN's were 20 to 26% too small at three Ga, 43% at the one Zn, and up to 17% too large at three O. With semicore potentials, which we tried afterwards, its median miss was 18%. We found none at In or H, or in a film."], "members": [{"member": "cell 1, site 81, Ga 43 (3 O and 1 H)", "r²SCAN": 9.4, "LAK": 9.3, "HSE06": 9.1}, {"member": "cell 2, site 148, Ga 24 (4 O and 1 H)", "r²SCAN": 8.3, "LAK": 8.3, "HSE06": 8.6}, {"member": "cell 4, site 162, Ga 26 (3 O and 1 H)", "note": "Its form leaves a lasting rearrangement of the film.", "r²SCAN": 14.2, "LAK": 14.1, "HSE06": 14.5}, {"member": "cell 5, site 92, Ga 32 (3 O and 2 H)", "r²SCAN": 19.3, "LAK": 19.4, "HSE06": 20.1}, {"member": "cell 7, site 117, Ga 42 (3 O and 1 H)", "note": "Its form leaves a lasting rearrangement of the film.", "r²SCAN": 7.8, "LAK": 7.7, "HSE06": 7.6}, {"member": "cell 7, site 140, Ga 27 (3 O and 1 H)", "note": "Its form leaves a lasting rearrangement of the film.", "r²SCAN": 25.9, "LAK": 25.8, "HSE06": 26.5}, {"member": "cell 8, site 114, Ga 34 (3 O and 1 H)", "r²SCAN": 17.1, "LAK": 17.0, "HSE06": 17.7}], "agreement": {"margin": 0.2, "all methods": {"on_each_member's_sign": {"agree": 7, "disagree": 0}, "on_each_pair's_order": {"agree": 21, "disagree": 0}}, "LAK against r²SCAN": {"on_each_member's_sign": {"agree": 7, "disagree": 0}, "on_each_pair's_order": {"agree": 21, "disagree": 0}, "mean_difference": -0.0571, "mean_absolute_difference_as_percent_of_the_mean_size": 0.6, "mean_absolute_difference_in_changes_between_members_as_percent_of_their_mean_size": 1.0}, "HSE06 against r²SCAN": {"on_each_member's_sign": {"agree": 7, "disagree": 0}, "on_each_pair's_order": {"agree": 21, "disagree": 0}, "mean_difference": 0.3, "mean_absolute_difference_as_percent_of_the_mean_size": 3.0, "mean_absolute_difference_in_changes_between_members_as_percent_of_their_mean_size": 6.2}}}, {"quantity": "the size of ⁷¹Ga's C_Q at the nearest metal to an H on metal at charge +2, in MHz", "methods_and_checks": ["Plane-wave PAW DFT in VASP 6.6.1, with the potentials In_d, Ga_d_GW, Zn, O and H, at 450 eV, in a periodic amorphous cell of about 72 metal atoms, made self-consistent at the one k-point (¼, ¼, ¼). Each run begins with a rough one in PBEsol, which in a charged cell gives a BRMIX warning, as it starts from neutral atoms. Every run is a single point at a structure that r²SCAN relaxed in our DFT code, in a cell that a learned potential had quenched. A defect's structure is a minimum from a search about one site. It needn't be the lowest there, nor its charge the stable one. The cell has one defect for about 100 O, and a uniform background cancels any charge. Its O are matched to the perfect film's by the least movement, which also names any vacant site, and a distance from the defect is from the nearest of that site and its H. r²SCAN and LAK are meta-GGAs, and HSE06 is a screened hybrid. A quadrupole coupling, as NMR sees it, is C_Q = eQV_zz/h, where V_zz is the largest principal value in size of the electric field gradient at the nucleus, with the atoms at rest and no spin. η is that tensor's asymmetry, from 0 to 1, and near 1 the sign of C_Q means little. Q is 2.85783 for ²H, −25.58 for ¹⁷O, 772 for ¹¹⁵In, 107 for ⁷¹Ga and 122 for ⁶⁷Zn, in mb (Pyykkö, Mol. Phys. 116, 1328, 2018), the last good to 8%. The cores are frozen, so their polarisation is left out. The atoms described are any H, any hydroxyl's O, the nearest metal to any H on metal and, where electrons are trapped, the nearby metal or pair of metals whose spheres gain most s electrons in r²SCAN. Beside an H, those must also match the metals that hold the electrons in our DFT code. If that leaves no O or no metal, the most changed one is added, which is that within 4 Å whose 1s level the defect moves most, up or down. In, Ga and Zn count as bonded to O within 2.65, 2.35 and 2.5 Å, and to H within 2.45, 2.2 and 2.25, and H to O within 1.3. Against PySCF's r²SCAN with all electrons in 11 small molecules, the gradients at In, Ga and Zn were on average 10 to 12% too small with the usual potentials, and 2 to 4% with semicore ones, which free the next s and p shells. With either they were about 4% too small at O, and 3% too large at H. In four cells of amorphous InGaZnO₄, semicore potentials raised In's by 10%, Ga's by 9% and Zn's by 4%. No value here is corrected for that. In five defects' cells with the usual potentials, a cutoff of 600 eV or four k-points moved an element's in r²SCAN by under 1% on average. No larger cell was tried, and no second code has repeated a film. Against seven measured couplings of Zn, Ga and O in crystalline oxides and hydroxides, r²SCAN's median miss was 20%, which misses our bar of 15%, LAK's 20% and HSE06's 18%. r²SCAN's were 20 to 26% too small at three Ga, 43% at the one Zn, and up to 17% too large at three O. With semicore potentials, which we tried afterwards, its median miss was 18%. We found none at In or H, or in a film."], "members": [{"member": "cell 1, site 81, Ga 43 (4 O and 1 H)", "note": "Its form leaves a lasting rearrangement of the film.", "r²SCAN": 23.1, "LAK": 23.4, "HSE06": 23.7}, {"member": "cell 2, site 148, Ga 24 (4 O and 1 H)", "r²SCAN": 8.9, "LAK": 8.8, "HSE06": 9.2}, {"member": "cell 4, site 162, Ga 26 (3 O and 1 H)", "r²SCAN": 13.0, "LAK": 12.9, "HSE06": 13.3}, {"member": "cell 7, site 117, Ga 42 (3 O and 1 H)", "r²SCAN": 12.9, "LAK": 12.9, "HSE06": 13.1}, {"member": "cell 7, site 140, Ga 27 (3 O and 1 H)", "r²SCAN": 16.4, "LAK": 16.2, "HSE06": 16.9}, {"member": "cell 8, site 114, Ga 39 (3 O and 1 H)", "r²SCAN": 17.0, "LAK": 16.9, "HSE06": 18.1}], "agreement": {"margin": 0.2, "all methods": {"on_each_member's_sign": {"agree": 6, "disagree": 0}, "on_each_pair's_order": {"agree": 14, "disagree": 0, "too_close_to_tell": 1}}, "LAK against r²SCAN": {"on_each_member's_sign": {"agree": 6, "disagree": 0}, "on_each_pair's_order": {"agree": 14, "disagree": 0, "too_close_to_tell": 1}, "mean_difference": -0.0333, "mean_absolute_difference_as_percent_of_the_mean_size": 0.9, "mean_absolute_difference_in_changes_between_members_as_percent_of_their_mean_size": 3.2}, "HSE06 against r²SCAN": {"on_each_member's_sign": {"agree": 6, "disagree": 0}, "on_each_pair's_order": {"agree": 14, "disagree": 0, "too_close_to_tell": 1}, "mean_difference": 0.5, "mean_absolute_difference_as_percent_of_the_mean_size": 3.3, "mean_absolute_difference_in_changes_between_members_as_percent_of_their_mean_size": 6.5}}}, {"quantity": "the size of ²H's C_Q at an H on metal at charge 0, in MHz", "methods_and_checks": ["Plane-wave PAW DFT in VASP 6.6.1, with the potentials In_d, Ga_d_GW, Zn, O and H, at 450 eV, in a periodic amorphous cell of about 72 metal atoms, made self-consistent at the one k-point (¼, ¼, ¼). Each run begins with a rough one in PBEsol, which in a charged cell gives a BRMIX warning, as it starts from neutral atoms. Every run is a single point at a structure that r²SCAN relaxed in our DFT code, in a cell that a learned potential had quenched. A defect's structure is a minimum from a search about one site. It needn't be the lowest there, nor its charge the stable one. The cell has one defect for about 100 O, and a uniform background cancels any charge. Its O are matched to the perfect film's by the least movement, which also names any vacant site, and a distance from the defect is from the nearest of that site and its H. r²SCAN and LAK are meta-GGAs, and HSE06 is a screened hybrid. A quadrupole coupling, as NMR sees it, is C_Q = eQV_zz/h, where V_zz is the largest principal value in size of the electric field gradient at the nucleus, with the atoms at rest and no spin. η is that tensor's asymmetry, from 0 to 1, and near 1 the sign of C_Q means little. Q is 2.85783 for ²H, −25.58 for ¹⁷O, 772 for ¹¹⁵In, 107 for ⁷¹Ga and 122 for ⁶⁷Zn, in mb (Pyykkö, Mol. Phys. 116, 1328, 2018), the last good to 8%. The cores are frozen, so their polarisation is left out. The atoms described are any H, any hydroxyl's O, the nearest metal to any H on metal and, where electrons are trapped, the nearby metal or pair of metals whose spheres gain most s electrons in r²SCAN. Beside an H, those must also match the metals that hold the electrons in our DFT code. If that leaves no O or no metal, the most changed one is added, which is that within 4 Å whose 1s level the defect moves most, up or down. In, Ga and Zn count as bonded to O within 2.65, 2.35 and 2.5 Å, and to H within 2.45, 2.2 and 2.25, and H to O within 1.3. Against PySCF's r²SCAN with all electrons in 11 small molecules, the gradients at In, Ga and Zn were on average 10 to 12% too small with the usual potentials, and 2 to 4% with semicore ones, which free the next s and p shells. With either they were about 4% too small at O, and 3% too large at H. In four cells of amorphous InGaZnO₄, semicore potentials raised In's by 10%, Ga's by 9% and Zn's by 4%. No value here is corrected for that. In five defects' cells with the usual potentials, a cutoff of 600 eV or four k-points moved an element's in r²SCAN by under 1% on average. No larger cell was tried, and no second code has repeated a film. Against seven measured couplings of Zn, Ga and O in crystalline oxides and hydroxides, r²SCAN's median miss was 20%, which misses our bar of 15%, LAK's 20% and HSE06's 18%. r²SCAN's were 20 to 26% too small at three Ga, 43% at the one Zn, and up to 17% too large at three O. With semicore potentials, which we tried afterwards, its median miss was 18%. We found none at In or H, or in a film."], "members": [{"member": "cell 1, site 81, H 167 (Ga2)", "r²SCAN": 0.091, "LAK": 0.094, "HSE06": 0.093}, {"member": "cell 1, site 81, H 168 (InZn)", "r²SCAN": 0.084, "LAK": 0.087, "HSE06": 0.087}, {"member": "cell 2, site 136, H 167 (Zn2)", "note": "Its form leaves a lasting rearrangement of the film. Its form relaxes to another structure in HSE06.", "r²SCAN": 0.102, "LAK": 0.105, "HSE06": 0.105}, {"member": "cell 2, site 136, H 168 (Zn2)", "note": "Its form leaves a lasting rearrangement of the film. Its form relaxes to another structure in HSE06.", "r²SCAN": 0.084, "LAK": 0.087, "HSE06": 0.088}, {"member": "cell 2, site 148, H 167 (Zn2)", "r²SCAN": 0.031, "LAK": 0.032, "HSE06": 0.033}, {"member": "cell 2, site 148, H 168 (InGa)", "r²SCAN": 0.049, "LAK": 0.051, "HSE06": 0.05}, {"member": "cell 3, site 110, H 167 (In2)", "r²SCAN": 0.035, "LAK": 0.037, "HSE06": 0.036}, {"member": "cell 3, site 110, H 168 (In2)", "r²SCAN": 0.055, "LAK": 0.058, "HSE06": 0.055}, {"member": "cell 3, site 151, H 167 (InZn)", "note": "Its form leaves a lasting rearrangement of the film.", "r²SCAN": 0.036, "LAK": 0.037, "HSE06": 0.037}, {"member": "cell 3, site 151, H 168 (In2Zn)", "note": "Its form leaves a lasting rearrangement of the film.", "r²SCAN": 0.053, "LAK": 0.055, "HSE06": 0.054}, {"member": "cell 4, site 130, H 167 (GaZn)", "r²SCAN": 0.078, "LAK": 0.08, "HSE06": 0.082}, {"member": "cell 4, site 130, H 168 (GaZn)", "r²SCAN": 0.079, "LAK": 0.082, "HSE06": 0.081}, {"member": "cell 4, site 162, H 167 (In2)", "note": "Its form leaves a lasting rearrangement of the film.", "r²SCAN": 0.058, "LAK": 0.06, "HSE06": 0.058}, {"member": "cell 4, site 162, H 168 (GaZn)", "note": "Its form leaves a lasting rearrangement of the film.", "r²SCAN": 0.068, "LAK": 0.071, "HSE06": 0.069}, {"member": "cell 5, site 102, H 167 (InZn)", "r²SCAN": 0.071, "LAK": 0.073, "HSE06": 0.074}, {"member": "cell 5, site 102, H 168 (InZn)", "r²SCAN": 0.036, "LAK": 0.038, "HSE06": 0.037}, {"member": "cell 5, site 92, H 167 (GaZn)", "r²SCAN": 0.095, "LAK": 0.098, "HSE06": 0.099}, {"member": "cell 5, site 92, H 168 (In2Ga)", "r²SCAN": 0.036, "LAK": 0.037, "HSE06": 0.037}, {"member": "cell 6, site 119, H 167 (InZn)", "r²SCAN": 0.073, "LAK": 0.075, "HSE06": 0.075}, {"member": "cell 6, site 119, H 168 (In2)", "r²SCAN": 0.053, "LAK": 0.055, "HSE06": 0.055}, {"member": "cell 6, site 132, H 167 (Zn2)", "r²SCAN": 0.052, "LAK": 0.053, "HSE06": 0.053}, {"member": "cell 6, site 132, H 168 (Zn2)", "r²SCAN": 0.032, "LAK": 0.033, "HSE06": 0.033}, {"member": "cell 7, site 117, H 167 (InGa)", "note": "Its form leaves a lasting rearrangement of the film.", "r²SCAN": 0.071, "LAK": 0.074, "HSE06": 0.072}, {"member": "cell 7, site 117, H 168 (GaZn)", "note": "Its form leaves a lasting rearrangement of the film.", "r²SCAN": 0.06, "LAK": 0.061, "HSE06": 0.062}, {"member": "cell 7, site 140, H 167 (In)", "note": "Its form leaves a lasting rearrangement of the film.", "r²SCAN": 0.065, "LAK": 0.068, "HSE06": 0.065}, {"member": "cell 7, site 140, H 168 (Ga)", "note": "Its form leaves a lasting rearrangement of the film.", "r²SCAN": 0.081, "LAK": 0.085, "HSE06": 0.082}, {"member": "cell 8, site 114, H 167 (Ga2)", "r²SCAN": 0.072, "LAK": 0.075, "HSE06": 0.074}, {"member": "cell 8, site 114, H 168 (GaZn)", "r²SCAN": 0.077, "LAK": 0.08, "HSE06": 0.08}, {"member": "cell 8, site 155, H 167 (InZn)", "note": "Its form leaves a lasting rearrangement of the film.", "r²SCAN": 0.048, "LAK": 0.049, "HSE06": 0.05}, {"member": "cell 8, site 155, H 168 (In2)", "note": "Its form leaves a lasting rearrangement of the film.", "r²SCAN": 0.058, "LAK": 0.06, "HSE06": 0.06}], "agreement": {"margin": 0.002, "all methods": {"on_each_member's_sign": {"agree": 30, "disagree": 0}, "on_each_pair's_order": {"agree": 399, "disagree": 0, "too_close_to_tell": 36}}, "LAK against r²SCAN": {"on_each_member's_sign": {"agree": 30, "disagree": 0}, "on_each_pair's_order": {"agree": 402, "disagree": 0, "too_close_to_tell": 33}, "mean_difference": 0.00223, "mean_absolute_difference_as_percent_of_the_mean_size": 3.6, "mean_absolute_difference_in_changes_between_members_as_percent_of_their_mean_size": 4.1}, "HSE06 against r²SCAN": {"on_each_member's_sign": {"agree": 30, "disagree": 0}, "on_each_pair's_order": {"agree": 405, "disagree": 0, "too_close_to_tell": 30}, "mean_difference": 0.00177, "mean_absolute_difference_as_percent_of_the_mean_size": 2.8, "mean_absolute_difference_in_changes_between_members_as_percent_of_their_mean_size": 5.5}}}, {"quantity": "the size of ²H's C_Q at an H on metal at charge +2, in MHz", "methods_and_checks": ["Plane-wave PAW DFT in VASP 6.6.1, with the potentials In_d, Ga_d_GW, Zn, O and H, at 450 eV, in a periodic amorphous cell of about 72 metal atoms, made self-consistent at the one k-point (¼, ¼, ¼). Each run begins with a rough one in PBEsol, which in a charged cell gives a BRMIX warning, as it starts from neutral atoms. Every run is a single point at a structure that r²SCAN relaxed in our DFT code, in a cell that a learned potential had quenched. A defect's structure is a minimum from a search about one site. It needn't be the lowest there, nor its charge the stable one. The cell has one defect for about 100 O, and a uniform background cancels any charge. Its O are matched to the perfect film's by the least movement, which also names any vacant site, and a distance from the defect is from the nearest of that site and its H. r²SCAN and LAK are meta-GGAs, and HSE06 is a screened hybrid. A quadrupole coupling, as NMR sees it, is C_Q = eQV_zz/h, where V_zz is the largest principal value in size of the electric field gradient at the nucleus, with the atoms at rest and no spin. η is that tensor's asymmetry, from 0 to 1, and near 1 the sign of C_Q means little. Q is 2.85783 for ²H, −25.58 for ¹⁷O, 772 for ¹¹⁵In, 107 for ⁷¹Ga and 122 for ⁶⁷Zn, in mb (Pyykkö, Mol. Phys. 116, 1328, 2018), the last good to 8%. The cores are frozen, so their polarisation is left out. The atoms described are any H, any hydroxyl's O, the nearest metal to any H on metal and, where electrons are trapped, the nearby metal or pair of metals whose spheres gain most s electrons in r²SCAN. Beside an H, those must also match the metals that hold the electrons in our DFT code. If that leaves no O or no metal, the most changed one is added, which is that within 4 Å whose 1s level the defect moves most, up or down. In, Ga and Zn count as bonded to O within 2.65, 2.35 and 2.5 Å, and to H within 2.45, 2.2 and 2.25, and H to O within 1.3. Against PySCF's r²SCAN with all electrons in 11 small molecules, the gradients at In, Ga and Zn were on average 10 to 12% too small with the usual potentials, and 2 to 4% with semicore ones, which free the next s and p shells. With either they were about 4% too small at O, and 3% too large at H. In four cells of amorphous InGaZnO₄, semicore potentials raised In's by 10%, Ga's by 9% and Zn's by 4%. No value here is corrected for that. In five defects' cells with the usual potentials, a cutoff of 600 eV or four k-points moved an element's in r²SCAN by under 1% on average. No larger cell was tried, and no second code has repeated a film. Against seven measured couplings of Zn, Ga and O in crystalline oxides and hydroxides, r²SCAN's median miss was 20%, which misses our bar of 15%, LAK's 20% and HSE06's 18%. r²SCAN's were 20 to 26% too small at three Ga, 43% at the one Zn, and up to 17% too large at three O. With semicore potentials, which we tried afterwards, its median miss was 18%. We found none at In or H, or in a film."], "members": [{"member": "cell 1, site 81, H 167 (InGa)", "note": "Its form leaves a lasting rearrangement of the film.", "r²SCAN": 0.054, "LAK": 0.057, "HSE06": 0.057}, {"member": "cell 1, site 94, H 167 (In2)", "r²SCAN": 0.061, "LAK": 0.064, "HSE06": 0.062}, {"member": "cell 2, site 148, H 167 (InGa)", "r²SCAN": 0.046, "LAK": 0.048, "HSE06": 0.047}, {"member": "cell 3, site 110, H 167 (In2)", "note": "Its form relaxes to another structure in HSE06.", "r²SCAN": 0.045, "LAK": 0.048, "HSE06": 0.047}, {"member": "cell 3, site 151, H 167 (In2Zn)", "note": "Its form leaves a lasting rearrangement of the film.", "r²SCAN": 0.047, "LAK": 0.049, "HSE06": 0.048}, {"member": "cell 4, site 130, H 167 (GaZn)", "r²SCAN": 0.073, "LAK": 0.075, "HSE06": 0.077}, {"member": "cell 4, site 162, H 167 (GaZn)", "r²SCAN": 0.055, "LAK": 0.057, "HSE06": 0.056}, {"member": "cell 5, site 102, H 167 (InZn)", "r²SCAN": 0.048, "LAK": 0.049, "HSE06": 0.05}, {"member": "cell 5, site 92, H 167 (In2)", "r²SCAN": 0.025, "LAK": 0.026, "HSE06": 0.026}, {"member": "cell 6, site 119, H 167 (In2Zn)", "r²SCAN": 0.049, "LAK": 0.05, "HSE06": 0.05}, {"member": "cell 6, site 132, H 167 (Zn2)", "r²SCAN": 0.041, "LAK": 0.042, "HSE06": 0.043}, {"member": "cell 7, site 117, H 167 (InGa)", "r²SCAN": 0.066, "LAK": 0.069, "HSE06": 0.067}, {"member": "cell 7, site 140, H 167 (InGa)", "r²SCAN": 0.059, "LAK": 0.062, "HSE06": 0.061}, {"member": "cell 8, site 114, H 167 (Ga2)", "r²SCAN": 0.068, "LAK": 0.071, "HSE06": 0.071}, {"member": "cell 8, site 155, H 167 (In2)", "r²SCAN": 0.057, "LAK": 0.059, "HSE06": 0.058}], "agreement": {"margin": 0.002, "all methods": {"on_each_member's_sign": {"agree": 15, "disagree": 0}, "on_each_pair's_order": {"agree": 89, "disagree": 0, "too_close_to_tell": 16}}, "LAK against r²SCAN": {"on_each_member's_sign": {"agree": 15, "disagree": 0}, "on_each_pair's_order": {"agree": 89, "disagree": 0, "too_close_to_tell": 16}, "mean_difference": 0.00213, "mean_absolute_difference_as_percent_of_the_mean_size": 4.0, "mean_absolute_difference_in_changes_between_members_as_percent_of_their_mean_size": 6.8}, "HSE06 against r²SCAN": {"on_each_member's_sign": {"agree": 15, "disagree": 0}, "on_each_pair's_order": {"agree": 92, "disagree": 0, "too_close_to_tell": 13}, "mean_difference": 0.00173, "mean_absolute_difference_as_percent_of_the_mean_size": 3.3, "mean_absolute_difference_in_changes_between_members_as_percent_of_their_mean_size": 7.3}}}, {"quantity": "the size of ²H's C_Q at a hydroxyl's H at charge +2, in MHz", "methods_and_checks": ["Plane-wave PAW DFT in VASP 6.6.1, with the potentials In_d, Ga_d_GW, Zn, O and H, at 450 eV, in a periodic amorphous cell of about 72 metal atoms, made self-consistent at the one k-point (¼, ¼, ¼). Each run begins with a rough one in PBEsol, which in a charged cell gives a BRMIX warning, as it starts from neutral atoms. Every run is a single point at a structure that r²SCAN relaxed in our DFT code, in a cell that a learned potential had quenched. A defect's structure is a minimum from a search about one site. It needn't be the lowest there, nor its charge the stable one. The cell has one defect for about 100 O, and a uniform background cancels any charge. Its O are matched to the perfect film's by the least movement, which also names any vacant site, and a distance from the defect is from the nearest of that site and its H. r²SCAN and LAK are meta-GGAs, and HSE06 is a screened hybrid. A quadrupole coupling, as NMR sees it, is C_Q = eQV_zz/h, where V_zz is the largest principal value in size of the electric field gradient at the nucleus, with the atoms at rest and no spin. η is that tensor's asymmetry, from 0 to 1, and near 1 the sign of C_Q means little. Q is 2.85783 for ²H, −25.58 for ¹⁷O, 772 for ¹¹⁵In, 107 for ⁷¹Ga and 122 for ⁶⁷Zn, in mb (Pyykkö, Mol. Phys. 116, 1328, 2018), the last good to 8%. The cores are frozen, so their polarisation is left out. The atoms described are any H, any hydroxyl's O, the nearest metal to any H on metal and, where electrons are trapped, the nearby metal or pair of metals whose spheres gain most s electrons in r²SCAN. Beside an H, those must also match the metals that hold the electrons in our DFT code. If that leaves no O or no metal, the most changed one is added, which is that within 4 Å whose 1s level the defect moves most, up or down. In, Ga and Zn count as bonded to O within 2.65, 2.35 and 2.5 Å, and to H within 2.45, 2.2 and 2.25, and H to O within 1.3. Against PySCF's r²SCAN with all electrons in 11 small molecules, the gradients at In, Ga and Zn were on average 10 to 12% too small with the usual potentials, and 2 to 4% with semicore ones, which free the next s and p shells. With either they were about 4% too small at O, and 3% too large at H. In four cells of amorphous InGaZnO₄, semicore potentials raised In's by 10%, Ga's by 9% and Zn's by 4%. No value here is corrected for that. In five defects' cells with the usual potentials, a cutoff of 600 eV or four k-points moved an element's in r²SCAN by under 1% on average. No larger cell was tried, and no second code has repeated a film. Against seven measured couplings of Zn, Ga and O in crystalline oxides and hydroxides, r²SCAN's median miss was 20%, which misses our bar of 15%, LAK's 20% and HSE06's 18%. r²SCAN's were 20 to 26% too small at three Ga, 43% at the one Zn, and up to 17% too large at three O. With semicore potentials, which we tried afterwards, its median miss was 18%. We found none at In or H, or in a film."], "members": [{"member": "cell 1, site 81, H 168 (Ga2Zn)", "note": "Its form leaves a lasting rearrangement of the film.", "r²SCAN": 0.277, "LAK": 0.276, "HSE06": 0.279}, {"member": "cell 1, site 94, H 168 (InGa)", "r²SCAN": 0.102, "LAK": 0.097, "HSE06": 0.101}, {"member": "cell 2, site 148, H 168 (InGaZn)", "r²SCAN": 0.171, "LAK": 0.169, "HSE06": 0.171}, {"member": "cell 3, site 110, H 168 (InGa)", "note": "Its form relaxes to another structure in HSE06.", "r²SCAN": 0.16, "LAK": 0.156, "HSE06": 0.159}, {"member": "cell 3, site 151, H 168 (In2Zn)", "note": "Its form leaves a lasting rearrangement of the film.", "r²SCAN": 0.236, "LAK": 0.235, "HSE06": 0.236}, {"member": "cell 4, site 130, H 168 (In3)", "r²SCAN": 0.281, "LAK": 0.281, "HSE06": 0.283}, {"member": "cell 4, site 162, H 168 (Ga2)", "r²SCAN": 0.113, "LAK": 0.108, "HSE06": 0.112}, {"member": "cell 5, site 102, H 168 (InGa)", "r²SCAN": 0.203, "LAK": 0.201, "HSE06": 0.204}, {"member": "cell 5, site 92, H 168 (InGa)", "r²SCAN": 0.215, "LAK": 0.214, "HSE06": 0.216}, {"member": "cell 6, site 119, H 168 (In2)", "r²SCAN": 0.19, "LAK": 0.187, "HSE06": 0.191}, {"member": "cell 6, site 132, H 168 (GaZn2)", "r²SCAN": 0.272, "LAK": 0.272, "HSE06": 0.274}, {"member": "cell 7, site 117, H 168 (InZn2)", "r²SCAN": 0.186, "LAK": 0.184, "HSE06": 0.186}, {"member": "cell 7, site 140, H 168 (InGaZn)", "r²SCAN": 0.278, "LAK": 0.278, "HSE06": 0.279}, {"member": "cell 8, site 114, H 168 (In2)", "r²SCAN": 0.311, "LAK": 0.312, "HSE06": 0.313}, {"member": "cell 8, site 155, H 168 (InGaZn)", "r²SCAN": 0.291, "LAK": 0.292, "HSE06": 0.292}], "agreement": {"margin": 0.002, "all methods": {"on_each_member's_sign": {"agree": 15, "disagree": 0}, "on_each_pair's_order": {"agree": 104, "disagree": 0, "too_close_to_tell": 1}}, "LAK against r²SCAN": {"on_each_member's_sign": {"agree": 15, "disagree": 0}, "on_each_pair's_order": {"agree": 104, "disagree": 0, "too_close_to_tell": 1}, "mean_difference": -0.0016, "mean_absolute_difference_as_percent_of_the_mean_size": 0.9, "mean_absolute_difference_in_changes_between_members_as_percent_of_their_mean_size": 2.9}, "HSE06 against r²SCAN": {"on_each_member's_sign": {"agree": 15, "disagree": 0}, "on_each_pair's_order": {"agree": 104, "disagree": 0, "too_close_to_tell": 1}, "mean_difference": 0.000667, "mean_absolute_difference_as_percent_of_the_mean_size": 0.5, "mean_absolute_difference_in_changes_between_members_as_percent_of_their_mean_size": 1.7}}}, {"quantity": "the size of ¹¹⁵In's C_Q at the nearest metal to an H on metal at charge 0, in MHz", "methods_and_checks": ["Plane-wave PAW DFT in VASP 6.6.1, with the potentials In_d, Ga_d_GW, Zn, O and H, at 450 eV, in a periodic amorphous cell of about 72 metal atoms, made self-consistent at the one k-point (¼, ¼, ¼). Each run begins with a rough one in PBEsol, which in a charged cell gives a BRMIX warning, as it starts from neutral atoms. Every run is a single point at a structure that r²SCAN relaxed in our DFT code, in a cell that a learned potential had quenched. A defect's structure is a minimum from a search about one site. It needn't be the lowest there, nor its charge the stable one. The cell has one defect for about 100 O, and a uniform background cancels any charge. Its O are matched to the perfect film's by the least movement, which also names any vacant site, and a distance from the defect is from the nearest of that site and its H. r²SCAN and LAK are meta-GGAs, and HSE06 is a screened hybrid. A quadrupole coupling, as NMR sees it, is C_Q = eQV_zz/h, where V_zz is the largest principal value in size of the electric field gradient at the nucleus, with the atoms at rest and no spin. η is that tensor's asymmetry, from 0 to 1, and near 1 the sign of C_Q means little. Q is 2.85783 for ²H, −25.58 for ¹⁷O, 772 for ¹¹⁵In, 107 for ⁷¹Ga and 122 for ⁶⁷Zn, in mb (Pyykkö, Mol. Phys. 116, 1328, 2018), the last good to 8%. The cores are frozen, so their polarisation is left out. The atoms described are any H, any hydroxyl's O, the nearest metal to any H on metal and, where electrons are trapped, the nearby metal or pair of metals whose spheres gain most s electrons in r²SCAN. Beside an H, those must also match the metals that hold the electrons in our DFT code. If that leaves no O or no metal, the most changed one is added, which is that within 4 Å whose 1s level the defect moves most, up or down. In, Ga and Zn count as bonded to O within 2.65, 2.35 and 2.5 Å, and to H within 2.45, 2.2 and 2.25, and H to O within 1.3. Against PySCF's r²SCAN with all electrons in 11 small molecules, the gradients at In, Ga and Zn were on average 10 to 12% too small with the usual potentials, and 2 to 4% with semicore ones, which free the next s and p shells. With either they were about 4% too small at O, and 3% too large at H. In four cells of amorphous InGaZnO₄, semicore potentials raised In's by 10%, Ga's by 9% and Zn's by 4%. No value here is corrected for that. In five defects' cells with the usual potentials, a cutoff of 600 eV or four k-points moved an element's in r²SCAN by under 1% on average. No larger cell was tried, and no second code has repeated a film. Against seven measured couplings of Zn, Ga and O in crystalline oxides and hydroxides, r²SCAN's median miss was 20%, which misses our bar of 15%, LAK's 20% and HSE06's 18%. r²SCAN's were 20 to 26% too small at three Ga, 43% at the one Zn, and up to 17% too large at three O. With semicore potentials, which we tried afterwards, its median miss was 18%. We found none at In or H, or in a film."], "members": [{"member": "cell 1, site 81, In 0 (4 O and 1 H)", "r²SCAN": 430.0, "LAK": 426.0, "HSE06": 451.0}, {"member": "cell 3, site 110, In 4 (4 O and 1 H)", "r²SCAN": 440.0, "LAK": 430.0, "HSE06": 459.0}, {"member": "cell 3, site 110, In 6 (4 O and 2 H)", "r²SCAN": 340.0, "LAK": 341.0, "HSE06": 357.0}, {"member": "cell 3, site 151, In 8 (5 O and 1 H)", "note": "Its form leaves a lasting rearrangement of the film.", "r²SCAN": 154.0, "LAK": 151.0, "HSE06": 160.0}, {"member": "cell 4, site 162, In 12 (4 O and 1 H)", "note": "Its form leaves a lasting rearrangement of the film.", "r²SCAN": 272.0, "LAK": 269.0, "HSE06": 284.0}, {"member": "cell 6, site 119, In 3 (5 O and 1 H)", "r²SCAN": 219.0, "LAK": 216.0, "HSE06": 227.0}, {"member": "cell 7, site 140, In 19 (4 O and 1 H)", "note": "Its form leaves a lasting rearrangement of the film.", "r²SCAN": 570.0, "LAK": 561.0, "HSE06": 597.0}, {"member": "cell 8, site 155, In 23 (3 O and 1 H)", "note": "Its form leaves a lasting rearrangement of the film.", "r²SCAN": 316.0, "LAK": 315.0, "HSE06": 331.0}], "agreement": {"margin": 2.0, "all methods": {"on_each_member's_sign": {"agree": 8, "disagree": 0}, "on_each_pair's_order": {"agree": 28, "disagree": 0}}, "LAK against r²SCAN": {"on_each_member's_sign": {"agree": 8, "disagree": 0}, "on_each_pair's_order": {"agree": 28, "disagree": 0}, "mean_difference": -4.0, "mean_absolute_difference_as_percent_of_the_mean_size": 1.2, "mean_absolute_difference_in_changes_between_members_as_percent_of_their_mean_size": 2.7}, "HSE06 against r²SCAN": {"on_each_member's_sign": {"agree": 8, "disagree": 0}, "on_each_pair's_order": {"agree": 28, "disagree": 0}, "mean_difference": 15.6, "mean_absolute_difference_as_percent_of_the_mean_size": 4.6, "mean_absolute_difference_in_changes_between_members_as_percent_of_their_mean_size": 5.2}}}, {"quantity": "the size of ¹⁷O's C_Q at a hydroxyl's O at charge +2, in MHz", "methods_and_checks": ["Plane-wave PAW DFT in VASP 6.6.1, with the potentials In_d, Ga_d_GW, Zn, O and H, at 450 eV, in a periodic amorphous cell of about 72 metal atoms, made self-consistent at the one k-point (¼, ¼, ¼). Each run begins with a rough one in PBEsol, which in a charged cell gives a BRMIX warning, as it starts from neutral atoms. Every run is a single point at a structure that r²SCAN relaxed in our DFT code, in a cell that a learned potential had quenched. A defect's structure is a minimum from a search about one site. It needn't be the lowest there, nor its charge the stable one. The cell has one defect for about 100 O, and a uniform background cancels any charge. Its O are matched to the perfect film's by the least movement, which also names any vacant site, and a distance from the defect is from the nearest of that site and its H. r²SCAN and LAK are meta-GGAs, and HSE06 is a screened hybrid. A quadrupole coupling, as NMR sees it, is C_Q = eQV_zz/h, where V_zz is the largest principal value in size of the electric field gradient at the nucleus, with the atoms at rest and no spin. η is that tensor's asymmetry, from 0 to 1, and near 1 the sign of C_Q means little. Q is 2.85783 for ²H, −25.58 for ¹⁷O, 772 for ¹¹⁵In, 107 for ⁷¹Ga and 122 for ⁶⁷Zn, in mb (Pyykkö, Mol. Phys. 116, 1328, 2018), the last good to 8%. The cores are frozen, so their polarisation is left out. The atoms described are any H, any hydroxyl's O, the nearest metal to any H on metal and, where electrons are trapped, the nearby metal or pair of metals whose spheres gain most s electrons in r²SCAN. Beside an H, those must also match the metals that hold the electrons in our DFT code. If that leaves no O or no metal, the most changed one is added, which is that within 4 Å whose 1s level the defect moves most, up or down. In, Ga and Zn count as bonded to O within 2.65, 2.35 and 2.5 Å, and to H within 2.45, 2.2 and 2.25, and H to O within 1.3. Against PySCF's r²SCAN with all electrons in 11 small molecules, the gradients at In, Ga and Zn were on average 10 to 12% too small with the usual potentials, and 2 to 4% with semicore ones, which free the next s and p shells. With either they were about 4% too small at O, and 3% too large at H. In four cells of amorphous InGaZnO₄, semicore potentials raised In's by 10%, Ga's by 9% and Zn's by 4%. No value here is corrected for that. In five defects' cells with the usual potentials, a cutoff of 600 eV or four k-points moved an element's in r²SCAN by under 1% on average. No larger cell was tried, and no second code has repeated a film. Against seven measured couplings of Zn, Ga and O in crystalline oxides and hydroxides, r²SCAN's median miss was 20%, which misses our bar of 15%, LAK's 20% and HSE06's 18%. r²SCAN's were 20 to 26% too small at three Ga, 43% at the one Zn, and up to 17% too large at three O. With semicore potentials, which we tried afterwards, its median miss was 18%. We found none at In or H, or in a film."], "members": [{"member": "cell 1, site 81, O 100 (Ga2Zn)", "note": "Its form leaves a lasting rearrangement of the film.", "r²SCAN": 6.02, "LAK": 6.35, "HSE06": 6.03}, {"member": "cell 1, site 94, O 76 (InGa)", "r²SCAN": 5.66, "LAK": 5.51, "HSE06": 5.81}, {"member": "cell 2, site 148, O 106 (InGaZn)", "r²SCAN": 4.06, "LAK": 4.25, "HSE06": 4.12}, {"member": "cell 3, site 110, O 117 (InGa)", "note": "Its form relaxes to another structure in HSE06.", "r²SCAN": 3.77, "LAK": 3.67, "HSE06": 3.91}, {"member": "cell 3, site 151, O 86 (In2Zn)", "note": "Its form leaves a lasting rearrangement of the film.", "r²SCAN": 5.22, "LAK": 5.4, "HSE06": 5.26}, {"member": "cell 4, site 130, O 151 (In3)", "r²SCAN": 5.65, "LAK": 6.09, "HSE06": 5.57}, {"member": "cell 4, site 162, O 95 (Ga2)", "r²SCAN": 5.54, "LAK": 5.38, "HSE06": 5.68}, {"member": "cell 5, site 102, O 141 (InGa)", "r²SCAN": 5.99, "LAK": 5.91, "HSE06": 6.14}, {"member": "cell 5, site 92, O 135 (InGa)", "r²SCAN": 5.6, "LAK": 5.5, "HSE06": 5.75}, {"member": "cell 6, site 119, O 126 (In2)", "r²SCAN": 5.69, "LAK": 5.5, "HSE06": 5.92}, {"member": "cell 6, site 132, O 86 (GaZn2)", "r²SCAN": 5.33, "LAK": 5.58, "HSE06": 5.41}, {"member": "cell 7, site 117, O 155 (InZn2)", "r²SCAN": 4.45, "LAK": 4.7, "HSE06": 4.52}, {"member": "cell 7, site 140, O 85 (InGaZn)", "r²SCAN": 5.88, "LAK": 6.19, "HSE06": 5.85}, {"member": "cell 8, site 114, O 80 (In2)", "r²SCAN": 7.47, "LAK": 7.75, "HSE06": 7.41}, {"member": "cell 8, site 155, O 106 (InGaZn)", "r²SCAN": 6.53, "LAK": 6.74, "HSE06": 6.56}], "agreement": {"margin": 0.02, "all methods": {"on_each_member's_sign": {"agree": 15, "disagree": 0}, "on_each_pair's_order": {"agree": 89, "disagree": 12, "too_close_to_tell": 4}}, "LAK against r²SCAN": {"on_each_member's_sign": {"agree": 15, "disagree": 0}, "on_each_pair's_order": {"agree": 93, "disagree": 7, "too_close_to_tell": 5}, "mean_difference": 0.111, "mean_absolute_difference_as_percent_of_the_mean_size": 3.9, "mean_absolute_difference_in_changes_between_members_as_percent_of_their_mean_size": 24.1}, "HSE06 against r²SCAN": {"on_each_member's_sign": {"agree": 15, "disagree": 0}, "on_each_pair's_order": {"agree": 100, "disagree": 4, "too_close_to_tell": 1}, "mean_difference": 0.072, "mean_absolute_difference_as_percent_of_the_mean_size": 1.7, "mean_absolute_difference_in_changes_between_members_as_percent_of_their_mean_size": 10.1}}}, {"quantity": "the size of ¹⁷O's C_Q at the most changed O within 4 Å at charge 0, in MHz", "methods_and_checks": ["Plane-wave PAW DFT in VASP 6.6.1, with the potentials In_d, Ga_d_GW, Zn, O and H, at 450 eV, in a periodic amorphous cell of about 72 metal atoms, made self-consistent at the one k-point (¼, ¼, ¼). Each run begins with a rough one in PBEsol, which in a charged cell gives a BRMIX warning, as it starts from neutral atoms. Every run is a single point at a structure that r²SCAN relaxed in our DFT code, in a cell that a learned potential had quenched. A defect's structure is a minimum from a search about one site. It needn't be the lowest there, nor its charge the stable one. The cell has one defect for about 100 O, and a uniform background cancels any charge. Its O are matched to the perfect film's by the least movement, which also names any vacant site, and a distance from the defect is from the nearest of that site and its H. r²SCAN and LAK are meta-GGAs, and HSE06 is a screened hybrid. A quadrupole coupling, as NMR sees it, is C_Q = eQV_zz/h, where V_zz is the largest principal value in size of the electric field gradient at the nucleus, with the atoms at rest and no spin. η is that tensor's asymmetry, from 0 to 1, and near 1 the sign of C_Q means little. Q is 2.85783 for ²H, −25.58 for ¹⁷O, 772 for ¹¹⁵In, 107 for ⁷¹Ga and 122 for ⁶⁷Zn, in mb (Pyykkö, Mol. Phys. 116, 1328, 2018), the last good to 8%. The cores are frozen, so their polarisation is left out. The atoms described are any H, any hydroxyl's O, the nearest metal to any H on metal and, where electrons are trapped, the nearby metal or pair of metals whose spheres gain most s electrons in r²SCAN. Beside an H, those must also match the metals that hold the electrons in our DFT code. If that leaves no O or no metal, the most changed one is added, which is that within 4 Å whose 1s level the defect moves most, up or down. In, Ga and Zn count as bonded to O within 2.65, 2.35 and 2.5 Å, and to H within 2.45, 2.2 and 2.25, and H to O within 1.3. Against PySCF's r²SCAN with all electrons in 11 small molecules, the gradients at In, Ga and Zn were on average 10 to 12% too small with the usual potentials, and 2 to 4% with semicore ones, which free the next s and p shells. With either they were about 4% too small at O, and 3% too large at H. In four cells of amorphous InGaZnO₄, semicore potentials raised In's by 10%, Ga's by 9% and Zn's by 4%. No value here is corrected for that. In five defects' cells with the usual potentials, a cutoff of 600 eV or four k-points moved an element's in r²SCAN by under 1% on average. No larger cell was tried, and no second code has repeated a film. Against seven measured couplings of Zn, Ga and O in crystalline oxides and hydroxides, r²SCAN's median miss was 20%, which misses our bar of 15%, LAK's 20% and HSE06's 18%. r²SCAN's were 20 to 26% too small at three Ga, 43% at the one Zn, and up to 17% too large at three O. With semicore potentials, which we tried afterwards, its median miss was 18%. We found none at In or H, or in a film."], "members": [{"member": "cell 1, site 81, O 135 (InGaZn)", "r²SCAN": 4.29, "LAK": 3.97, "HSE06": 4.43}, {"member": "cell 2, site 136, O 152 (Ga2Zn)", "note": "Its form leaves a lasting rearrangement of the film. Its form relaxes to another structure in HSE06.", "r²SCAN": 5.23, "LAK": 4.93, "HSE06": 5.36}, {"member": "cell 2, site 148, O 78 (In2Zn2)", "r²SCAN": 4.6, "LAK": 4.33, "HSE06": 4.81}, {"member": "cell 3, site 110, O 87 (In2Ga)", "r²SCAN": 4.62, "LAK": 4.27, "HSE06": 4.79}, {"member": "cell 3, site 151, O 96 (GaZn3)", "note": "Its form leaves a lasting rearrangement of the film.", "r²SCAN": 3.07, "LAK": 2.98, "HSE06": 3.17}, {"member": "cell 4, site 130, O 96 (Ga2Zn2)", "r²SCAN": 4.1, "LAK": 3.84, "HSE06": 4.24}, {"member": "cell 4, site 162, O 74 (In2Zn2)", "note": "Its form leaves a lasting rearrangement of the film.", "r²SCAN": 1.75, "LAK": 1.66, "HSE06": 1.79}, {"member": "cell 5, site 102, O 81 (InZn3)", "r²SCAN": 3.18, "LAK": 2.97, "HSE06": 3.31}, {"member": "cell 5, site 92, O 146 (In2Ga)", "r²SCAN": 4.39, "LAK": 3.99, "HSE06": 4.68}, {"member": "cell 6, site 119, O 147 (In3Zn)", "r²SCAN": 1.64, "LAK": 1.5, "HSE06": 1.82}, {"member": "cell 6, site 132, O 86 (GaZn2)", "r²SCAN": 4.89, "LAK": 4.65, "HSE06": 4.97}, {"member": "cell 7, site 117, O 134 (In2GaZn)", "note": "Its form leaves a lasting rearrangement of the film.", "r²SCAN": 4.07, "LAK": 3.84, "HSE06": 4.25}, {"member": "cell 7, site 140, O 125 (InGaZn)", "note": "Its form leaves a lasting rearrangement of the film.", "r²SCAN": 5.15, "LAK": 4.89, "HSE06": 5.32}, {"member": "cell 8, site 114, O 147 (InGa2Zn)", "r²SCAN": 4.11, "LAK": 3.89, "HSE06": 4.25}, {"member": "cell 8, site 155, O 104 (InZn2)", "note": "Its form leaves a lasting rearrangement of the film.", "r²SCAN": 4.47, "LAK": 4.18, "HSE06": 4.58}], "agreement": {"margin": 0.02, "all methods": {"on_each_member's_sign": {"agree": 15, "disagree": 0}, "on_each_pair's_order": {"agree": 97, "disagree": 2, "too_close_to_tell": 6}}, "LAK against r²SCAN": {"on_each_member's_sign": {"agree": 15, "disagree": 0}, "on_each_pair's_order": {"agree": 100, "disagree": 0, "too_close_to_tell": 5}, "mean_difference": -0.245, "mean_absolute_difference_as_percent_of_the_mean_size": 6.2, "mean_absolute_difference_in_changes_between_members_as_percent_of_their_mean_size": 8.4}, "HSE06 against r²SCAN": {"on_each_member's_sign": {"agree": 15, "disagree": 0}, "on_each_pair's_order": {"agree": 99, "disagree": 2, "too_close_to_tell": 4}, "mean_difference": 0.147, "mean_absolute_difference_as_percent_of_the_mean_size": 3.7, "mean_absolute_difference_in_changes_between_members_as_percent_of_their_mean_size": 5.4}}}, {"quantity": "the size of ²H's C_Q at an H on metal at charge 0 (with two electrons trapped on metals), in MHz", "methods_and_checks": ["Plane-wave PAW DFT in VASP 6.6.1, with the potentials In_d, Ga_d_GW, Zn, O and H, at 450 eV, in a periodic amorphous cell of about 72 metal atoms, made self-consistent at the one k-point (¼, ¼, ¼). Each run begins with a rough one in PBEsol, which in a charged cell gives a BRMIX warning, as it starts from neutral atoms. Every run is a single point at a structure that r²SCAN relaxed in our DFT code, in a cell that a learned potential had quenched. A defect's structure is a minimum from a search about one site. It needn't be the lowest there, nor its charge the stable one. The cell has one defect for about 100 O, and a uniform background cancels any charge. Its O are matched to the perfect film's by the least movement, which also names any vacant site, and a distance from the defect is from the nearest of that site and its H. r²SCAN and LAK are meta-GGAs, and HSE06 is a screened hybrid. A quadrupole coupling, as NMR sees it, is C_Q = eQV_zz/h, where V_zz is the largest principal value in size of the electric field gradient at the nucleus, with the atoms at rest and no spin. η is that tensor's asymmetry, from 0 to 1, and near 1 the sign of C_Q means little. Q is 2.85783 for ²H, −25.58 for ¹⁷O, 772 for ¹¹⁵In, 107 for ⁷¹Ga and 122 for ⁶⁷Zn, in mb (Pyykkö, Mol. Phys. 116, 1328, 2018), the last good to 8%. The cores are frozen, so their polarisation is left out. The atoms described are any H, any hydroxyl's O, the nearest metal to any H on metal and, where electrons are trapped, the nearby metal or pair of metals whose spheres gain most s electrons in r²SCAN. Beside an H, those must also match the metals that hold the electrons in our DFT code. If that leaves no O or no metal, the most changed one is added, which is that within 4 Å whose 1s level the defect moves most, up or down. In, Ga and Zn count as bonded to O within 2.65, 2.35 and 2.5 Å, and to H within 2.45, 2.2 and 2.25, and H to O within 1.3. Against PySCF's r²SCAN with all electrons in 11 small molecules, the gradients at In, Ga and Zn were on average 10 to 12% too small with the usual potentials, and 2 to 4% with semicore ones, which free the next s and p shells. With either they were about 4% too small at O, and 3% too large at H. In four cells of amorphous InGaZnO₄, semicore potentials raised In's by 10%, Ga's by 9% and Zn's by 4%. No value here is corrected for that. In five defects' cells with the usual potentials, a cutoff of 600 eV or four k-points moved an element's in r²SCAN by under 1% on average. No larger cell was tried, and no second code has repeated a film. Against seven measured couplings of Zn, Ga and O in crystalline oxides and hydroxides, r²SCAN's median miss was 20%, which misses our bar of 15%, LAK's 20% and HSE06's 18%. r²SCAN's were 20 to 26% too small at three Ga, 43% at the one Zn, and up to 17% too large at three O. With semicore potentials, which we tried afterwards, its median miss was 18%. We found none at In or H, or in a film."], "members": [{"member": "cell 1, site 94, H 167 (In2)", "note": "Its form is shallow in r²SCAN, and may ionise in a larger cell. Its form leaves a lasting rearrangement of the film. Its form lies over another that a wider search found at its site.", "r²SCAN": 0.063, "LAK": 0.065, "HSE06": 0.065}, {"member": "cell 1, site 94, from a later search, H 168 (In2)", "note": "Its form leaves a lasting rearrangement of the film.", "r²SCAN": 0.06, "LAK": 0.063, "HSE06": 0.062}], "agreement": {"margin": 0.002, "all methods": {"on_each_member's_sign": {"agree": 2, "disagree": 0}, "on_each_pair's_order": {"agree": 0, "disagree": 0, "too_close_to_tell": 1}}, "LAK against r²SCAN": {"on_each_member's_sign": {"agree": 2, "disagree": 0}, "on_each_pair's_order": {"agree": 0, "disagree": 0, "too_close_to_tell": 1}, "mean_difference": 0.0025, "mean_absolute_difference_as_percent_of_the_mean_size": 4.1, "mean_absolute_difference_in_changes_between_members_as_percent_of_their_mean_size": 33.3}, "HSE06 against r²SCAN": {"on_each_member's_sign": {"agree": 2, "disagree": 0}, "on_each_pair's_order": {"agree": 1, "disagree": 0}, "mean_difference": 0.002, "mean_absolute_difference_as_percent_of_the_mean_size": 3.3, "mean_absolute_difference_in_changes_between_members_as_percent_of_their_mean_size": 0.0}}}, {"quantity": "the size of ²H's C_Q at a hydroxyl's H at charge 0 (with two electrons trapped on metals), in MHz", "methods_and_checks": ["Plane-wave PAW DFT in VASP 6.6.1, with the potentials In_d, Ga_d_GW, Zn, O and H, at 450 eV, in a periodic amorphous cell of about 72 metal atoms, made self-consistent at the one k-point (¼, ¼, ¼). Each run begins with a rough one in PBEsol, which in a charged cell gives a BRMIX warning, as it starts from neutral atoms. Every run is a single point at a structure that r²SCAN relaxed in our DFT code, in a cell that a learned potential had quenched. A defect's structure is a minimum from a search about one site. It needn't be the lowest there, nor its charge the stable one. The cell has one defect for about 100 O, and a uniform background cancels any charge. Its O are matched to the perfect film's by the least movement, which also names any vacant site, and a distance from the defect is from the nearest of that site and its H. r²SCAN and LAK are meta-GGAs, and HSE06 is a screened hybrid. A quadrupole coupling, as NMR sees it, is C_Q = eQV_zz/h, where V_zz is the largest principal value in size of the electric field gradient at the nucleus, with the atoms at rest and no spin. η is that tensor's asymmetry, from 0 to 1, and near 1 the sign of C_Q means little. Q is 2.85783 for ²H, −25.58 for ¹⁷O, 772 for ¹¹⁵In, 107 for ⁷¹Ga and 122 for ⁶⁷Zn, in mb (Pyykkö, Mol. Phys. 116, 1328, 2018), the last good to 8%. The cores are frozen, so their polarisation is left out. The atoms described are any H, any hydroxyl's O, the nearest metal to any H on metal and, where electrons are trapped, the nearby metal or pair of metals whose spheres gain most s electrons in r²SCAN. Beside an H, those must also match the metals that hold the electrons in our DFT code. If that leaves no O or no metal, the most changed one is added, which is that within 4 Å whose 1s level the defect moves most, up or down. In, Ga and Zn count as bonded to O within 2.65, 2.35 and 2.5 Å, and to H within 2.45, 2.2 and 2.25, and H to O within 1.3. Against PySCF's r²SCAN with all electrons in 11 small molecules, the gradients at In, Ga and Zn were on average 10 to 12% too small with the usual potentials, and 2 to 4% with semicore ones, which free the next s and p shells. With either they were about 4% too small at O, and 3% too large at H. In four cells of amorphous InGaZnO₄, semicore potentials raised In's by 10%, Ga's by 9% and Zn's by 4%. No value here is corrected for that. In five defects' cells with the usual potentials, a cutoff of 600 eV or four k-points moved an element's in r²SCAN by under 1% on average. No larger cell was tried, and no second code has repeated a film. Against seven measured couplings of Zn, Ga and O in crystalline oxides and hydroxides, r²SCAN's median miss was 20%, which misses our bar of 15%, LAK's 20% and HSE06's 18%. r²SCAN's were 20 to 26% too small at three Ga, 43% at the one Zn, and up to 17% too large at three O. With semicore potentials, which we tried afterwards, its median miss was 18%. We found none at In or H, or in a film."], "members": [{"member": "cell 1, site 94, H 168 (In2)", "note": "Its form is shallow in r²SCAN, and may ionise in a larger cell. Its form leaves a lasting rearrangement of the film. Its form lies over another that a wider search found at its site.", "r²SCAN": 0.228, "LAK": 0.227, "HSE06": 0.229}, {"member": "cell 1, site 94, from a later search, H 167 (In2)", "note": "Its form leaves a lasting rearrangement of the film.", "r²SCAN": 0.23, "LAK": 0.228, "HSE06": 0.231}], "agreement": {"margin": 0.002, "all methods": {"on_each_member's_sign": {"agree": 2, "disagree": 0}, "on_each_pair's_order": {"agree": 0, "disagree": 0, "too_close_to_tell": 1}}, "LAK against r²SCAN": {"on_each_member's_sign": {"agree": 2, "disagree": 0}, "on_each_pair's_order": {"agree": 0, "disagree": 0, "too_close_to_tell": 1}, "mean_difference": -0.0015, "mean_absolute_difference_as_percent_of_the_mean_size": 0.7, "mean_absolute_difference_in_changes_between_members_as_percent_of_their_mean_size": 50.0}, "HSE06 against r²SCAN": {"on_each_member's_sign": {"agree": 2, "disagree": 0}, "on_each_pair's_order": {"agree": 0, "disagree": 0, "too_close_to_tell": 1}, "mean_difference": 0.001, "mean_absolute_difference_as_percent_of_the_mean_size": 0.4, "mean_absolute_difference_in_changes_between_members_as_percent_of_their_mean_size": 0.0}}}, {"quantity": "the size of ¹¹⁵In's C_Q at the nearest metal to an H on metal at charge 0 (with two electrons trapped on metals), in MHz", "methods_and_checks": ["Plane-wave PAW DFT in VASP 6.6.1, with the potentials In_d, Ga_d_GW, Zn, O and H, at 450 eV, in a periodic amorphous cell of about 72 metal atoms, made self-consistent at the one k-point (¼, ¼, ¼). Each run begins with a rough one in PBEsol, which in a charged cell gives a BRMIX warning, as it starts from neutral atoms. Every run is a single point at a structure that r²SCAN relaxed in our DFT code, in a cell that a learned potential had quenched. A defect's structure is a minimum from a search about one site. It needn't be the lowest there, nor its charge the stable one. The cell has one defect for about 100 O, and a uniform background cancels any charge. Its O are matched to the perfect film's by the least movement, which also names any vacant site, and a distance from the defect is from the nearest of that site and its H. r²SCAN and LAK are meta-GGAs, and HSE06 is a screened hybrid. A quadrupole coupling, as NMR sees it, is C_Q = eQV_zz/h, where V_zz is the largest principal value in size of the electric field gradient at the nucleus, with the atoms at rest and no spin. η is that tensor's asymmetry, from 0 to 1, and near 1 the sign of C_Q means little. Q is 2.85783 for ²H, −25.58 for ¹⁷O, 772 for ¹¹⁵In, 107 for ⁷¹Ga and 122 for ⁶⁷Zn, in mb (Pyykkö, Mol. Phys. 116, 1328, 2018), the last good to 8%. The cores are frozen, so their polarisation is left out. The atoms described are any H, any hydroxyl's O, the nearest metal to any H on metal and, where electrons are trapped, the nearby metal or pair of metals whose spheres gain most s electrons in r²SCAN. Beside an H, those must also match the metals that hold the electrons in our DFT code. If that leaves no O or no metal, the most changed one is added, which is that within 4 Å whose 1s level the defect moves most, up or down. In, Ga and Zn count as bonded to O within 2.65, 2.35 and 2.5 Å, and to H within 2.45, 2.2 and 2.25, and H to O within 1.3. Against PySCF's r²SCAN with all electrons in 11 small molecules, the gradients at In, Ga and Zn were on average 10 to 12% too small with the usual potentials, and 2 to 4% with semicore ones, which free the next s and p shells. With either they were about 4% too small at O, and 3% too large at H. In four cells of amorphous InGaZnO₄, semicore potentials raised In's by 10%, Ga's by 9% and Zn's by 4%. No value here is corrected for that. In five defects' cells with the usual potentials, a cutoff of 600 eV or four k-points moved an element's in r²SCAN by under 1% on average. No larger cell was tried, and no second code has repeated a film. Against seven measured couplings of Zn, Ga and O in crystalline oxides and hydroxides, r²SCAN's median miss was 20%, which misses our bar of 15%, LAK's 20% and HSE06's 18%. r²SCAN's were 20 to 26% too small at three Ga, 43% at the one Zn, and up to 17% too large at three O. With semicore potentials, which we tried afterwards, its median miss was 18%. We found none at In or H, or in a film."], "members": [{"member": "cell 1, site 94, In 13 (4 O and 1 H)", "note": "Its form is shallow in r²SCAN, and may ionise in a larger cell. Its form leaves a lasting rearrangement of the film. Its form lies over another that a wider search found at its site.", "r²SCAN": 102.0, "LAK": 101.0, "HSE06": 103.0}, {"member": "cell 1, site 94, from a later search, In 13 (4 O and 1 H)", "note": "Its form leaves a lasting rearrangement of the film.", "r²SCAN": 79.0, "LAK": 80.0, "HSE06": 81.0}], "agreement": {"margin": 2.0, "all methods": {"on_each_member's_sign": {"agree": 2, "disagree": 0}, "on_each_pair's_order": {"agree": 1, "disagree": 0}}, "LAK against r²SCAN": {"on_each_member's_sign": {"agree": 2, "disagree": 0}, "on_each_pair's_order": {"agree": 1, "disagree": 0}, "mean_difference": 0.0, "mean_absolute_difference_as_percent_of_the_mean_size": 1.1, "mean_absolute_difference_in_changes_between_members_as_percent_of_their_mean_size": 8.7}, "HSE06 against r²SCAN": {"on_each_member's_sign": {"agree": 2, "disagree": 0}, "on_each_pair's_order": {"agree": 1, "disagree": 0}, "mean_difference": 1.5, "mean_absolute_difference_as_percent_of_the_mean_size": 1.7, "mean_absolute_difference_in_changes_between_members_as_percent_of_their_mean_size": 4.3}}}, {"quantity": "the size of ¹¹⁵In's C_Q at the nearest metal to an H on metal at charge +2, in MHz", "methods_and_checks": ["Plane-wave PAW DFT in VASP 6.6.1, with the potentials In_d, Ga_d_GW, Zn, O and H, at 450 eV, in a periodic amorphous cell of about 72 metal atoms, made self-consistent at the one k-point (¼, ¼, ¼). Each run begins with a rough one in PBEsol, which in a charged cell gives a BRMIX warning, as it starts from neutral atoms. Every run is a single point at a structure that r²SCAN relaxed in our DFT code, in a cell that a learned potential had quenched. A defect's structure is a minimum from a search about one site. It needn't be the lowest there, nor its charge the stable one. The cell has one defect for about 100 O, and a uniform background cancels any charge. Its O are matched to the perfect film's by the least movement, which also names any vacant site, and a distance from the defect is from the nearest of that site and its H. r²SCAN and LAK are meta-GGAs, and HSE06 is a screened hybrid. A quadrupole coupling, as NMR sees it, is C_Q = eQV_zz/h, where V_zz is the largest principal value in size of the electric field gradient at the nucleus, with the atoms at rest and no spin. η is that tensor's asymmetry, from 0 to 1, and near 1 the sign of C_Q means little. Q is 2.85783 for ²H, −25.58 for ¹⁷O, 772 for ¹¹⁵In, 107 for ⁷¹Ga and 122 for ⁶⁷Zn, in mb (Pyykkö, Mol. Phys. 116, 1328, 2018), the last good to 8%. The cores are frozen, so their polarisation is left out. The atoms described are any H, any hydroxyl's O, the nearest metal to any H on metal and, where electrons are trapped, the nearby metal or pair of metals whose spheres gain most s electrons in r²SCAN. Beside an H, those must also match the metals that hold the electrons in our DFT code. If that leaves no O or no metal, the most changed one is added, which is that within 4 Å whose 1s level the defect moves most, up or down. In, Ga and Zn count as bonded to O within 2.65, 2.35 and 2.5 Å, and to H within 2.45, 2.2 and 2.25, and H to O within 1.3. Against PySCF's r²SCAN with all electrons in 11 small molecules, the gradients at In, Ga and Zn were on average 10 to 12% too small with the usual potentials, and 2 to 4% with semicore ones, which free the next s and p shells. With either they were about 4% too small at O, and 3% too large at H. In four cells of amorphous InGaZnO₄, semicore potentials raised In's by 10%, Ga's by 9% and Zn's by 4%. No value here is corrected for that. In five defects' cells with the usual potentials, a cutoff of 600 eV or four k-points moved an element's in r²SCAN by under 1% on average. No larger cell was tried, and no second code has repeated a film. Against seven measured couplings of Zn, Ga and O in crystalline oxides and hydroxides, r²SCAN's median miss was 20%, which misses our bar of 15%, LAK's 20% and HSE06's 18%. r²SCAN's were 20 to 26% too small at three Ga, 43% at the one Zn, and up to 17% too large at three O. With semicore potentials, which we tried afterwards, its median miss was 18%. We found none at In or H, or in a film."], "members": [{"member": "cell 1, site 94, In 13 (4 O and 1 H)", "r²SCAN": 414.0, "LAK": 410.0, "HSE06": 433.0}, {"member": "cell 3, site 110, In 4 (4 O and 1 H)", "note": "Its form relaxes to another structure in HSE06.", "r²SCAN": 164.0, "LAK": 163.0, "HSE06": 173.0}, {"member": "cell 5, site 92, In 12 (5 O and 1 H)", "r²SCAN": 137.0, "LAK": 137.0, "HSE06": 142.0}, {"member": "cell 8, site 155, In 23 (5 O and 1 H)", "r²SCAN": 527.0, "LAK": 523.0, "HSE06": 554.0}], "agreement": {"margin": 2.0, "all methods": {"on_each_member's_sign": {"agree": 4, "disagree": 0}, "on_each_pair's_order": {"agree": 6, "disagree": 0}}, "LAK against r²SCAN": {"on_each_member's_sign": {"agree": 4, "disagree": 0}, "on_each_pair's_order": {"agree": 6, "disagree": 0}, "mean_difference": -2.25, "mean_absolute_difference_as_percent_of_the_mean_size": 0.7, "mean_absolute_difference_in_changes_between_members_as_percent_of_their_mean_size": 1.1}, "HSE06 against r²SCAN": {"on_each_member's_sign": {"agree": 4, "disagree": 0}, "on_each_pair's_order": {"agree": 6, "disagree": 0}, "mean_difference": 15.0, "mean_absolute_difference_as_percent_of_the_mean_size": 4.8, "mean_absolute_difference_in_changes_between_members_as_percent_of_their_mean_size": 5.4}}}, {"quantity": "the size of ¹¹⁵In's C_Q at a metal with a share of the trapped electrons at charge 0 (with two electrons trapped on metals), in MHz", "methods_and_checks": ["Plane-wave PAW DFT in VASP 6.6.1, with the potentials In_d, Ga_d_GW, Zn, O and H, at 450 eV, in a periodic amorphous cell of about 72 metal atoms, made self-consistent at the one k-point (¼, ¼, ¼). Each run begins with a rough one in PBEsol, which in a charged cell gives a BRMIX warning, as it starts from neutral atoms. Every run is a single point at a structure that r²SCAN relaxed in our DFT code, in a cell that a learned potential had quenched. A defect's structure is a minimum from a search about one site. It needn't be the lowest there, nor its charge the stable one. The cell has one defect for about 100 O, and a uniform background cancels any charge. Its O are matched to the perfect film's by the least movement, which also names any vacant site, and a distance from the defect is from the nearest of that site and its H. r²SCAN and LAK are meta-GGAs, and HSE06 is a screened hybrid. A quadrupole coupling, as NMR sees it, is C_Q = eQV_zz/h, where V_zz is the largest principal value in size of the electric field gradient at the nucleus, with the atoms at rest and no spin. η is that tensor's asymmetry, from 0 to 1, and near 1 the sign of C_Q means little. Q is 2.85783 for ²H, −25.58 for ¹⁷O, 772 for ¹¹⁵In, 107 for ⁷¹Ga and 122 for ⁶⁷Zn, in mb (Pyykkö, Mol. Phys. 116, 1328, 2018), the last good to 8%. The cores are frozen, so their polarisation is left out. The atoms described are any H, any hydroxyl's O, the nearest metal to any H on metal and, where electrons are trapped, the nearby metal or pair of metals whose spheres gain most s electrons in r²SCAN. Beside an H, those must also match the metals that hold the electrons in our DFT code. If that leaves no O or no metal, the most changed one is added, which is that within 4 Å whose 1s level the defect moves most, up or down. In, Ga and Zn count as bonded to O within 2.65, 2.35 and 2.5 Å, and to H within 2.45, 2.2 and 2.25, and H to O within 1.3. Against PySCF's r²SCAN with all electrons in 11 small molecules, the gradients at In, Ga and Zn were on average 10 to 12% too small with the usual potentials, and 2 to 4% with semicore ones, which free the next s and p shells. With either they were about 4% too small at O, and 3% too large at H. In four cells of amorphous InGaZnO₄, semicore potentials raised In's by 10%, Ga's by 9% and Zn's by 4%. No value here is corrected for that. In five defects' cells with the usual potentials, a cutoff of 600 eV or four k-points moved an element's in r²SCAN by under 1% on average. No larger cell was tried, and no second code has repeated a film. Against seven measured couplings of Zn, Ga and O in crystalline oxides and hydroxides, r²SCAN's median miss was 20%, which misses our bar of 15%, LAK's 20% and HSE06's 18%. r²SCAN's were 20 to 26% too small at three Ga, 43% at the one Zn, and up to 17% too large at three O. With semicore potentials, which we tried afterwards, its median miss was 18%. We found none at In or H, or in a film."], "members": [{"member": "cell 1, site 94, In 17 (3 O)", "note": "Its form is shallow in r²SCAN, and may ionise in a larger cell. Its form leaves a lasting rearrangement of the film. Its form lies over another that a wider search found at its site.", "r²SCAN": 300.0, "LAK": 307.0, "HSE06": 312.0}, {"member": "cell 1, site 94, from a later search, In 17 (3 O)", "note": "Its form leaves a lasting rearrangement of the film.", "r²SCAN": 333.0, "LAK": 334.0, "HSE06": 341.0}], "agreement": {"margin": 2.0, "all methods": {"on_each_member's_sign": {"agree": 2, "disagree": 0}, "on_each_pair's_order": {"agree": 1, "disagree": 0}}, "LAK against r²SCAN": {"on_each_member's_sign": {"agree": 2, "disagree": 0}, "on_each_pair's_order": {"agree": 1, "disagree": 0}, "mean_difference": 4.0, "mean_absolute_difference_as_percent_of_the_mean_size": 1.3, "mean_absolute_difference_in_changes_between_members_as_percent_of_their_mean_size": 18.2}, "HSE06 against r²SCAN": {"on_each_member's_sign": {"agree": 2, "disagree": 0}, "on_each_pair's_order": {"agree": 1, "disagree": 0}, "mean_difference": 10.0, "mean_absolute_difference_as_percent_of_the_mean_size": 3.2, "mean_absolute_difference_in_changes_between_members_as_percent_of_their_mean_size": 12.1}}}, {"quantity": "the size of ¹⁷O's C_Q at a hydroxyl's O at charge 0 (with two electrons trapped on metals), in MHz", "methods_and_checks": ["Plane-wave PAW DFT in VASP 6.6.1, with the potentials In_d, Ga_d_GW, Zn, O and H, at 450 eV, in a periodic amorphous cell of about 72 metal atoms, made self-consistent at the one k-point (¼, ¼, ¼). Each run begins with a rough one in PBEsol, which in a charged cell gives a BRMIX warning, as it starts from neutral atoms. Every run is a single point at a structure that r²SCAN relaxed in our DFT code, in a cell that a learned potential had quenched. A defect's structure is a minimum from a search about one site. It needn't be the lowest there, nor its charge the stable one. The cell has one defect for about 100 O, and a uniform background cancels any charge. Its O are matched to the perfect film's by the least movement, which also names any vacant site, and a distance from the defect is from the nearest of that site and its H. r²SCAN and LAK are meta-GGAs, and HSE06 is a screened hybrid. A quadrupole coupling, as NMR sees it, is C_Q = eQV_zz/h, where V_zz is the largest principal value in size of the electric field gradient at the nucleus, with the atoms at rest and no spin. η is that tensor's asymmetry, from 0 to 1, and near 1 the sign of C_Q means little. Q is 2.85783 for ²H, −25.58 for ¹⁷O, 772 for ¹¹⁵In, 107 for ⁷¹Ga and 122 for ⁶⁷Zn, in mb (Pyykkö, Mol. Phys. 116, 1328, 2018), the last good to 8%. The cores are frozen, so their polarisation is left out. The atoms described are any H, any hydroxyl's O, the nearest metal to any H on metal and, where electrons are trapped, the nearby metal or pair of metals whose spheres gain most s electrons in r²SCAN. Beside an H, those must also match the metals that hold the electrons in our DFT code. If that leaves no O or no metal, the most changed one is added, which is that within 4 Å whose 1s level the defect moves most, up or down. In, Ga and Zn count as bonded to O within 2.65, 2.35 and 2.5 Å, and to H within 2.45, 2.2 and 2.25, and H to O within 1.3. Against PySCF's r²SCAN with all electrons in 11 small molecules, the gradients at In, Ga and Zn were on average 10 to 12% too small with the usual potentials, and 2 to 4% with semicore ones, which free the next s and p shells. With either they were about 4% too small at O, and 3% too large at H. In four cells of amorphous InGaZnO₄, semicore potentials raised In's by 10%, Ga's by 9% and Zn's by 4%. No value here is corrected for that. In five defects' cells with the usual potentials, a cutoff of 600 eV or four k-points moved an element's in r²SCAN by under 1% on average. No larger cell was tried, and no second code has repeated a film. Against seven measured couplings of Zn, Ga and O in crystalline oxides and hydroxides, r²SCAN's median miss was 20%, which misses our bar of 15%, LAK's 20% and HSE06's 18%. r²SCAN's were 20 to 26% too small at three Ga, 43% at the one Zn, and up to 17% too large at three O. With semicore potentials, which we tried afterwards, its median miss was 18%. We found none at In or H, or in a film."], "members": [{"member": "cell 1, site 94, O 166 (In2)", "note": "Its form is shallow in r²SCAN, and may ionise in a larger cell. Its form leaves a lasting rearrangement of the film. Its form lies over another that a wider search found at its site.", "r²SCAN": 4.28, "LAK": 4.52, "HSE06": 4.31}, {"member": "cell 1, site 94, from a later search, O 166 (In2)", "note": "Its form leaves a lasting rearrangement of the film.", "r²SCAN": 4.7, "LAK": 4.92, "HSE06": 4.81}], "agreement": {"margin": 0.02, "all methods": {"on_each_member's_sign": {"agree": 2, "disagree": 0}, "on_each_pair's_order": {"agree": 1, "disagree": 0}}, "LAK against r²SCAN": {"on_each_member's_sign": {"agree": 2, "disagree": 0}, "on_each_pair's_order": {"agree": 1, "disagree": 0}, "mean_difference": 0.23, "mean_absolute_difference_as_percent_of_the_mean_size": 5.1, "mean_absolute_difference_in_changes_between_members_as_percent_of_their_mean_size": 4.8}, "HSE06 against r²SCAN": {"on_each_member's_sign": {"agree": 2, "disagree": 0}, "on_each_pair's_order": {"agree": 1, "disagree": 0}, "mean_difference": 0.07, "mean_absolute_difference_as_percent_of_the_mean_size": 1.6, "mean_absolute_difference_in_changes_between_members_as_percent_of_their_mean_size": 19.0}}}, {"quantity": "the size of ⁶⁷Zn's C_Q at the nearest metal to an H on metal at charge 0, in MHz", "methods_and_checks": ["Plane-wave PAW DFT in VASP 6.6.1, with the potentials In_d, Ga_d_GW, Zn, O and H, at 450 eV, in a periodic amorphous cell of about 72 metal atoms, made self-consistent at the one k-point (¼, ¼, ¼). Each run begins with a rough one in PBEsol, which in a charged cell gives a BRMIX warning, as it starts from neutral atoms. Every run is a single point at a structure that r²SCAN relaxed in our DFT code, in a cell that a learned potential had quenched. A defect's structure is a minimum from a search about one site. It needn't be the lowest there, nor its charge the stable one. The cell has one defect for about 100 O, and a uniform background cancels any charge. Its O are matched to the perfect film's by the least movement, which also names any vacant site, and a distance from the defect is from the nearest of that site and its H. r²SCAN and LAK are meta-GGAs, and HSE06 is a screened hybrid. A quadrupole coupling, as NMR sees it, is C_Q = eQV_zz/h, where V_zz is the largest principal value in size of the electric field gradient at the nucleus, with the atoms at rest and no spin. η is that tensor's asymmetry, from 0 to 1, and near 1 the sign of C_Q means little. Q is 2.85783 for ²H, −25.58 for ¹⁷O, 772 for ¹¹⁵In, 107 for ⁷¹Ga and 122 for ⁶⁷Zn, in mb (Pyykkö, Mol. Phys. 116, 1328, 2018), the last good to 8%. The cores are frozen, so their polarisation is left out. The atoms described are any H, any hydroxyl's O, the nearest metal to any H on metal and, where electrons are trapped, the nearby metal or pair of metals whose spheres gain most s electrons in r²SCAN. Beside an H, those must also match the metals that hold the electrons in our DFT code. If that leaves no O or no metal, the most changed one is added, which is that within 4 Å whose 1s level the defect moves most, up or down. In, Ga and Zn count as bonded to O within 2.65, 2.35 and 2.5 Å, and to H within 2.45, 2.2 and 2.25, and H to O within 1.3. Against PySCF's r²SCAN with all electrons in 11 small molecules, the gradients at In, Ga and Zn were on average 10 to 12% too small with the usual potentials, and 2 to 4% with semicore ones, which free the next s and p shells. With either they were about 4% too small at O, and 3% too large at H. In four cells of amorphous InGaZnO₄, semicore potentials raised In's by 10%, Ga's by 9% and Zn's by 4%. No value here is corrected for that. In five defects' cells with the usual potentials, a cutoff of 600 eV or four k-points moved an element's in r²SCAN by under 1% on average. No larger cell was tried, and no second code has repeated a film. Against seven measured couplings of Zn, Ga and O in crystalline oxides and hydroxides, r²SCAN's median miss was 20%, which misses our bar of 15%, LAK's 20% and HSE06's 18%. r²SCAN's were 20 to 26% too small at three Ga, 43% at the one Zn, and up to 17% too large at three O. With semicore potentials, which we tried afterwards, its median miss was 18%. We found none at In or H, or in a film."], "members": [{"member": "cell 2, site 136, Zn 52 (3 O and 1 H)", "note": "Its form leaves a lasting rearrangement of the film. Its form relaxes to another structure in HSE06.", "r²SCAN": 19.9, "LAK": 20.4, "HSE06": 20.6}, {"member": "cell 2, site 136, Zn 71 (2 O and 2 H)", "note": "Its form leaves a lasting rearrangement of the film. Its form relaxes to another structure in HSE06.", "r²SCAN": 13.8, "LAK": 14.0, "HSE06": 14.4}, {"member": "cell 2, site 148, Zn 50 (4 O and 1 H)", "r²SCAN": 13.9, "LAK": 14.2, "HSE06": 14.8}, {"member": "cell 3, site 151, Zn 48 (3 O and 2 H)", "note": "Its form leaves a lasting rearrangement of the film.", "r²SCAN": 33.9, "LAK": 34.7, "HSE06": 34.3}, {"member": "cell 4, site 130, Zn 59 (3 O and 1 H)", "r²SCAN": 13.7, "LAK": 13.9, "HSE06": 14.0}, {"member": "cell 4, site 130, Zn 70 (4 O and 1 H)", "r²SCAN": 14.7, "LAK": 15.2, "HSE06": 14.9}, {"member": "cell 5, site 102, Zn 52 (3 O and 1 H)", "r²SCAN": 22.0, "LAK": 22.2, "HSE06": 22.9}, {"member": "cell 5, site 102, Zn 68 (4 O and 1 H)", "r²SCAN": 13.6, "LAK": 13.6, "HSE06": 13.9}, {"member": "cell 6, site 119, Zn 52 (3 O and 1 H)", "r²SCAN": 12.7, "LAK": 13.0, "HSE06": 12.9}, {"member": "cell 6, site 132, Zn 63 (3 O and 2 H)", "r²SCAN": 11.0, "LAK": 11.3, "HSE06": 11.2}, {"member": "cell 6, site 132, Zn 71 (3 O and 1 H)", "r²SCAN": 19.5, "LAK": 20.0, "HSE06": 20.7}, {"member": "cell 7, site 117, Zn 69 (3 O and 1 H)", "note": "Its form leaves a lasting rearrangement of the film.", "r²SCAN": 17.4, "LAK": 17.7, "HSE06": 17.8}, {"member": "cell 8, site 114, Zn 55 (3 O and 1 H)", "r²SCAN": 31.0, "LAK": 31.5, "HSE06": 31.8}, {"member": "cell 8, site 155, Zn 65 (3 O and 1 H)", "note": "Its form leaves a lasting rearrangement of the film.", "r²SCAN": 15.6, "LAK": 16.1, "HSE06": 16.3}], "agreement": {"margin": 0.2, "all methods": {"on_each_member's_sign": {"agree": 14, "disagree": 0}, "on_each_pair's_order": {"agree": 84, "disagree": 0, "too_close_to_tell": 7}}, "LAK against r²SCAN": {"on_each_member's_sign": {"agree": 14, "disagree": 0}, "on_each_pair's_order": {"agree": 86, "disagree": 0, "too_close_to_tell": 5}, "mean_difference": 0.364, "mean_absolute_difference_as_percent_of_the_mean_size": 2.0, "mean_absolute_difference_in_changes_between_members_as_percent_of_their_mean_size": 3.1}, "HSE06 against r²SCAN": {"on_each_member's_sign": {"agree": 14, "disagree": 0}, "on_each_pair's_order": {"agree": 84, "disagree": 0, "too_close_to_tell": 7}, "mean_difference": 0.557, "mean_absolute_difference_as_percent_of_the_mean_size": 3.1, "mean_absolute_difference_in_changes_between_members_as_percent_of_their_mean_size": 5.1}}}, {"quantity": "the size of ⁶⁷Zn's C_Q at the nearest metal to an H on metal at charge +2, in MHz", "methods_and_checks": ["Plane-wave PAW DFT in VASP 6.6.1, with the potentials In_d, Ga_d_GW, Zn, O and H, at 450 eV, in a periodic amorphous cell of about 72 metal atoms, made self-consistent at the one k-point (¼, ¼, ¼). Each run begins with a rough one in PBEsol, which in a charged cell gives a BRMIX warning, as it starts from neutral atoms. Every run is a single point at a structure that r²SCAN relaxed in our DFT code, in a cell that a learned potential had quenched. A defect's structure is a minimum from a search about one site. It needn't be the lowest there, nor its charge the stable one. The cell has one defect for about 100 O, and a uniform background cancels any charge. Its O are matched to the perfect film's by the least movement, which also names any vacant site, and a distance from the defect is from the nearest of that site and its H. r²SCAN and LAK are meta-GGAs, and HSE06 is a screened hybrid. A quadrupole coupling, as NMR sees it, is C_Q = eQV_zz/h, where V_zz is the largest principal value in size of the electric field gradient at the nucleus, with the atoms at rest and no spin. η is that tensor's asymmetry, from 0 to 1, and near 1 the sign of C_Q means little. Q is 2.85783 for ²H, −25.58 for ¹⁷O, 772 for ¹¹⁵In, 107 for ⁷¹Ga and 122 for ⁶⁷Zn, in mb (Pyykkö, Mol. Phys. 116, 1328, 2018), the last good to 8%. The cores are frozen, so their polarisation is left out. The atoms described are any H, any hydroxyl's O, the nearest metal to any H on metal and, where electrons are trapped, the nearby metal or pair of metals whose spheres gain most s electrons in r²SCAN. Beside an H, those must also match the metals that hold the electrons in our DFT code. If that leaves no O or no metal, the most changed one is added, which is that within 4 Å whose 1s level the defect moves most, up or down. In, Ga and Zn count as bonded to O within 2.65, 2.35 and 2.5 Å, and to H within 2.45, 2.2 and 2.25, and H to O within 1.3. Against PySCF's r²SCAN with all electrons in 11 small molecules, the gradients at In, Ga and Zn were on average 10 to 12% too small with the usual potentials, and 2 to 4% with semicore ones, which free the next s and p shells. With either they were about 4% too small at O, and 3% too large at H. In four cells of amorphous InGaZnO₄, semicore potentials raised In's by 10%, Ga's by 9% and Zn's by 4%. No value here is corrected for that. In five defects' cells with the usual potentials, a cutoff of 600 eV or four k-points moved an element's in r²SCAN by under 1% on average. No larger cell was tried, and no second code has repeated a film. Against seven measured couplings of Zn, Ga and O in crystalline oxides and hydroxides, r²SCAN's median miss was 20%, which misses our bar of 15%, LAK's 20% and HSE06's 18%. r²SCAN's were 20 to 26% too small at three Ga, 43% at the one Zn, and up to 17% too large at three O. With semicore potentials, which we tried afterwards, its median miss was 18%. We found none at In or H, or in a film."], "members": [{"member": "cell 3, site 151, Zn 48 (3 O and 1 H)", "note": "Its form leaves a lasting rearrangement of the film.", "r²SCAN": 26.0, "LAK": 26.1, "HSE06": 27.1}, {"member": "cell 4, site 130, Zn 70 (4 O and 1 H)", "r²SCAN": 17.4, "LAK": 18.0, "HSE06": 17.8}, {"member": "cell 5, site 102, Zn 52 (3 O and 1 H)", "r²SCAN": 17.4, "LAK": 17.5, "HSE06": 18.1}, {"member": "cell 6, site 119, Zn 52 (3 O and 1 H)", "r²SCAN": 20.3, "LAK": 20.6, "HSE06": 21.1}, {"member": "cell 6, site 132, Zn 71 (3 O and 1 H)", "r²SCAN": 12.5, "LAK": 13.0, "HSE06": 13.6}], "agreement": {"margin": 0.2, "all methods": {"on_each_member's_sign": {"agree": 5, "disagree": 0}, "on_each_pair's_order": {"agree": 9, "disagree": 1}}, "LAK against r²SCAN": {"on_each_member's_sign": {"agree": 5, "disagree": 0}, "on_each_pair's_order": {"agree": 9, "disagree": 0, "too_close_to_tell": 1}, "mean_difference": 0.32, "mean_absolute_difference_as_percent_of_the_mean_size": 1.7, "mean_absolute_difference_in_changes_between_members_as_percent_of_their_mean_size": 4.7}, "HSE06 against r²SCAN": {"on_each_member's_sign": {"agree": 5, "disagree": 0}, "on_each_pair's_order": {"agree": 9, "disagree": 0, "too_close_to_tell": 1}, "mean_difference": 0.82, "mean_absolute_difference_as_percent_of_the_mean_size": 4.4, "mean_absolute_difference_in_changes_between_members_as_percent_of_their_mean_size": 6.0}}}]}